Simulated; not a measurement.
{"formula": "Eu4PdPt3", "space_group": "Pmm2", "property": "Bader charges", "method": {"name": "r²SCAN, with Bader's analysis of the density", "program": "our DFT code", "known_error": "In our tests on over 100 crystals, our DFT code's and VASP's mean charges of an element differed by 0.01 e in the median, and by about 0.3 e at most, in perchlorates, where our DFT code's match a calculation with all the electrons."}, "notes": ["Sites are numbered by element in the order of the structure's list, and are given only where an element's atoms differ by 0.05 e or more.", "A Bader charge is not an oxidation state: in a salt it's usually smaller, and in an alloy it also counts how the atoms share the space.", "Our own script averages the atoms' charges, and gives any maximum of the density on a bond between two like atoms of a non-metal or metalloid to those atoms.", "Electrons between the atoms, as in an electride, count as an atom's unless the density has a maximum there.", "The values leave out spin–orbit coupling.", "The remaining notes are on the crystal's structure and ground state.", "r²SCAN puts Eu's filled 4f levels too high, which narrows the gap of a compound of divalent Eu or closes it, and its volume can be 5% too small. It also binds trivalent Eu too weakly, by about 0.6 eV for each Eu atom beyond its usual error, in our test against measurement.", "r²SCAN can choose the wrong magnetic order in a metal."], "caution": "The crystal's structure or ground state is in some doubt; see the notes after the results.", "structure": {"cell": {"a": 4.019, "b": 4.407, "c": 10.999}, "sites": [["Eu", "1a", 0, 0, 0], ["Eu", "1b", 0, 0.5, 0.277], ["Eu", "1c", 0.5, 0, 0.4944], ["Eu", "1d", 0.5, 0.5, 0.7764], ["Pd", "1a", 0, 0, 0.7163], ["Pt", "1b", 0, 0.5, 0.5561], ["Pt", "1c", 0.5, 0, 0.2189], ["Pt", "1d", 0.5, 0.5, 0.0543]], "relaxed_in": "r²SCAN", "starting_structure": "a guess, made by putting other elements into another crystal's structure, and relaxing or resizing it with learned potentials"}, "values": {"mean_charges_e": {"Eu": 1.33, "Pd": -1.12, "Pt": -1.39}, "charges_of_unlike_sites_e": {"Eu1": 1.33, "Eu2": 1.35, "Eu3": 1.33, "Eu4": 1.29, "Pt1": -1.44, "Pt2": -1.37, "Pt3": -1.37}, "mean_basin_volumes_Å3": {"Eu": 19.9, "Pd": 27.2, "Pt": 29.3}}, "ground_state": {"method": "r²SCAN", "program": "our DFT code", "energy_above_hull_meV_per_atom": 1, "magnetic_order": "ferromagnetic"}, "notes_on_the_results": {"notes": ["The remaining notes are on the crystal's structure and ground state.", "Spin–orbit coupling takes the ground state's density of states at the Fermi level from 1.21 to 1.97 per eV per atom. So large a change may come from a sharp peak, and is then unreliable."]}, "run_times": {"this_property": ["Our DFT code, r²SCAN single point with Bader charges (8 atoms, 504 k-points, spin-polarised): 2.0 min on 16 vCPUs (Intel Xeon)."]}}